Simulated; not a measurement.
{"formula": "Rh2CuZn", "space_group": "Cm", "property": "Bader charges", "method": {"name": "r²SCAN, with Bader's analysis of the density", "program": "our DFT code", "known_error": "In our tests on over 100 crystals, our DFT code's and VASP's mean charges of an element differed by 0.01 e in the median, and by about 0.3 e at most, in perchlorates, where our DFT code's match a calculation with all the electrons."}, "notes": ["A Bader charge is not an oxidation state: in a salt it's usually smaller, and in an alloy it also counts how the atoms share the space.", "Our own script averages the atoms' charges, and gives any maximum of the density on a bond between two like atoms of a non-metal or metalloid to those atoms.", "Electrons between the atoms, as in an electride, count as an atom's unless the density has a maximum there."], "values": {"mean_charges_e": {"Rh": -0.28, "Cu": 0.13, "Zn": 0.42}, "mean_basin_volumes_Å3": {"Rh": 15.2, "Cu": 11.2, "Zn": 10.9}}, "structure": {"cell": {"a": 8.778, "b": 2.741, "c": 4.465, "beta": 101.64}, "sites": [["Rh", "2a", 0, 0, 0], ["Rh", "2a", 0.2529, 0, 0.769], ["Cu", "2a", 0.5015, 0, 0.5016], ["Zn", "2a", 0.7515, 0, 0.273]], "relaxed_in": "r²SCAN", "starting_structure": "a calculated one from the Alexandria database"}, "ground_state": {"method": "r²SCAN", "program": "our DFT code", "energy_above_hull_meV_per_atom": 85, "magnetic_order": "none"}, "run_times": {"this_property": ["Our DFT code, r²SCAN single point with Bader charges (4 atoms, 4,320 k-points): 19 s on 16 vCPUs (Intel Xeon)."]}}